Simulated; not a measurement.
{"formula": "BaLaAgTeS2", "space_group": "Cmcm", "property": "Bader charges", "method": {"name": "r²SCAN+rVV10, with Bader's analysis of the density", "program": "our DFT code", "known_error": "In our tests on over 100 crystals, our DFT code's and VASP's mean charges of an element differed by 0.01 e in the median, and by about 0.3 e at most, in perchlorates, where our DFT code's match a calculation with all the electrons."}, "notes": ["A Bader charge is not an oxidation state: in a salt it's usually smaller, and in an alloy it also counts how the atoms share the space.", "Our own script averages the atoms' charges, and gives any maximum of the density on a bond between two like atoms of a non-metal or metalloid to those atoms.", "The values leave out spin–orbit coupling.", "The remaining notes are on the crystal's structure and ground state.", "r²SCAN+rVV10 puts Cu's and Ag's filled d levels too high, so such a compound's gap is typically 0.6 to 1.1 eV too narrow, and can close."], "structure": {"cell": {"a": 4.296, "b": 14.664, "c": 11.53}, "sites": [["Ag", "4c", 0, 0.4837, 0.25], ["Ba", "4c", 0, 0.784, 0.25], ["La", "4a", 0, 0, 0], ["Te", "4c", 0, 0.1028, 0.25], ["S", "8f", 0, 0.3785, 0.0751]], "relaxed_in": "r²SCAN+rVV10", "starting_structure": "a calculated one from the Open Quantum Materials Database"}, "values": {"mean_charges_e": {"Ag": 0.09, "Ba": 1.48, "La": 1.86, "Te": -0.96, "S": -1.23}, "mean_basin_volumes_Å3": {"Ag": 20.8, "Ba": 28.7, "La": 21.8, "Te": 41.5, "S": 34.4}}, "ground_state": {"method": "r²SCAN+rVV10", "program": "our DFT code", "energy_above_hull_meV_per_atom": 91, "magnetic_order": "none"}, "run_times": {"this_property": ["Our DFT code, r²SCAN+rVV10 single point with Bader charges (12 atoms, 120 k-points): 47 s on 4 vCPUs (AMD EPYC)."]}}